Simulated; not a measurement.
{"property": "how strain changes a point defect's energies", "host": "C11b MoSi2", "formula": "MoSi2", "defect": "Li on a site of Mo", "symbol": "Li_Mo", "method": "Plane-wave PAW DFT, in a supercell of 108 sites with 6×6×4 k-points, Methfessel–Paxton smearing of 0.2 eV and the defect's own symmetry, at 0 K and without vibrations, dispersion or spin–orbit coupling. It started on that site and was rattled and relaxed, and no other site was searched. PBEsol relaxed the atoms to 0.005 eV/Å without strain, and to 0.01 at each strain of the series. r²SCAN and RPBE each moved the atoms again, without strain. Each method has its own lattice and elastic constants, and its cutoff's middle is 390 eV in PBEsol, 450 eV in r²SCAN and 390 eV in RPBE. Each relaxed cell was searched for lower electronic states of that symmetry. A strained one starts from the unstrained structure and magnetic order, so another form may come lower under strain. Dipoles come from the stress less the perfect supercell's, averaged over the defect's own symmetry.", "known_error": "On about 4×4×4 k-points the main method (PBEsol, or RPBE in Fe, Co and Ni) missed 63 measured volumes of solutes and vacancies in elemental metals by just over 25% of their mean size on average, with every clear sign right, which narrowly fails a mark that was set beforehand. It was worst in iron and for both vacancies that were checked, whose contractions came out about twice the measured ones. No compound was checked. The series' departures from straight lines depend on the k-mesh, and are unsure.", "definitions": "Strain and stress are positive in tension. The conventional cell's a lies along x and its b in the plane of x and y, and tensors are listed as xx, yy, zz, yz, xz and xy. The elastic dipole is minus the formation energy's slope in the strain, with the atoms' chemical potentials fixed. The relaxation volume is that energy's slope in the pressure, where 1 Å³ is 6.24 meV/GPa. It's the crystal's change of volume at a fixed number of sites. An atom's listed neighbours are only its nearest, and may leave out bonds that are over about a tenth longer. Under biaxial strain the crystal is a film on the named plane with a free face, and under uniaxial stress a bar along the named direction with free sides, both by linear elasticity.", "notes": ["In this host the slopes under biaxial strain or uniaxial stress may depend on the k-mesh. In three of eight repeats on a finer k-mesh in non-cubic metals, a single defect's slope under biaxial strain or uniaxial stress moved by 12 to 17%, while its volume held."], "host_crystal": {"space_group": "I4/mmm", "a_b_c_Å": {"PBEsol": [3.19, 3.19, 7.82], "r²SCAN": [3.202, 3.202, 7.818], "RPBE": [3.231, 3.231, 7.904]}, "volume_per_atom_Å3": {"PBEsol": 13.27, "r²SCAN": 13.36, "RPBE": 13.75}, "bulk_modulus_GPa": {"PBEsol": 219, "r²SCAN": 218, "RPBE": 198}, "elastic_constants_in_PBEsol_GPa": {"C11": 416, "C12": 121, "C13": 95, "C33": 523, "C44": 206, "C66": 201}}, "structure_in_PBEsol": {"point_group_within_0.04_Å": "4/mmm", "in_words": "One Li has 10 Si at 2.61 to 2.64 Å, and lies on a site of Mo, which in the perfect crystal has 10 neighbours at a mean 2.60 Å.", "nearest_atoms_Å": ["Li 0.00 0.00 0.00", "Si 1.61 -1.61 -1.29", "Si 1.61 -1.61 1.29", "Si -1.61 1.61 -1.29", "Si -1.61 1.61 1.29", "Si -1.61 -1.61 -1.29", "Si -1.61 -1.61 1.29", "Si 1.61 1.61 -1.29", "Si 1.61 1.61 1.29", "Si 0.00 0.00 2.64", "Si 0.00 0.00 -2.64"]}, "Bader_charges_and_volumes_in_PBEsol": "Li +0.82 e and 3.0 Å³; the perfect host's Mo +0.04 e and 14.7 Å³; the perfect host's Si -0.02 e and 12.6 Å³", "elastic_dipole_eV": {"PBEsol": [1.3, 1.3, 1.5, 0.0, 0.0, 0.0], "r²SCAN": [1.5, 1.5, 1.6, 0.0, 0.0, 0.0], "RPBE": [1.6, 1.6, 1.8, 0.0, 0.0, 0.0]}, "relaxation_volume_Å3": {"PBEsol": 1.0, "r²SCAN": 1.1, "RPBE": 1.3}, "slopes_of_the_formation_energy": {"meV_per_%_of_biaxial_strain": {"(0 0 1)": {"PBEsol": -20, "r²SCAN": -25, "RPBE": -26}}, "meV_per_%_of_strain_under_uniaxial_stress": {"[1 0 0]": {"PBEsol": -8, "r²SCAN": -9, "RPBE": -10}}}, "agreement_of_the_methods": "Each of the defect's volumes and slopes has 3 methods. Of the 3 that aren't close to zero, they agree on every sign, and their range is a median 22% of the largest size.", "series_in_PBEsol": {"hydrostatic_pressure": {"volume_change_%": [-1.5, 0.0, 1.5], "pressure_GPa": [3.39, 0.0, -3.16], "defect": {"change_in_formation_energy_meV": [15, 0, -26], "mean_distance_from_Li_to_its_10_nearest_Si_Å": [2.599, 2.617, 2.635]}}, "biaxial_strain_on_(0 0 1)": {"strain_%": [-2.0, -1.0, 0.0, 1.0, 2.0], "stress_GPa": [-10.84, -5.22, 0.0, 4.82, 9.27], "volume_change_per_unit_strain": 1.64, "defect": {"change_in_formation_energy_meV": [-24, 5, 0, -36, -102], "mean_distance_from_Li_to_its_10_nearest_Si_Å": [2.581, 2.599, 2.617, 2.635, 2.654]}}, "uniaxial_stress_along_[1 0 0]": {"strain_%": [-1.0, 0.0, 1.0], "stress_GPa": [-3.78, 0.0, 3.65], "volume_change_per_unit_strain": 0.61, "defect": {"change_in_formation_energy_meV": [-4, 0, -19], "mean_distance_from_Li_to_its_10_nearest_Si_Å": [2.61, 2.617, 2.624]}}}, "run_times": ["PBEsol relaxation, in the DFT code (108 atoms): 34 s on 32 vCPUs (Intel Xeon).", "PBEsol relaxation and search for lower states of the perfect supercell, in the DFT code (108 atoms): 67 s on 32 vCPUs (AMD EPYC).", "PBEsol relaxation and search for lower states, in the DFT code (108 atoms): 185 s on 32 vCPUs (Intel Xeon).", "PBEsol relaxations and searches for lower states under strain of the perfect supercell, in the DFT code, 3 runs (108 atoms): 133 to 243 s each on 32 vCPUs (AMD EPYC).", "PBEsol relaxations and searches for lower states under strain, in the DFT code, 3 runs (108 atoms): 207 to 649 s each on 32 vCPUs (AMD EPYC, Intel Xeon).", "r²SCAN relaxation and search for lower states of the perfect supercell, in the DFT code (108 atoms): 162 s on 32 vCPUs (AMD EPYC).", "r²SCAN relaxation and search for lower states, in the DFT code (108 atoms): 838 s on 32 vCPUs (Intel Xeon).", "RPBE relaxation and search for lower states of the perfect supercell, in the DFT code (108 atoms): 75 s on 32 vCPUs (AMD EPYC).", "RPBE relaxation and search for lower states, in the DFT code (108 atoms): 154 s on 32 vCPUs (Intel Xeon)."]}